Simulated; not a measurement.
{"formula": "AgNiSe3", "space_group": "C2/m", "property": "magnetic moments under pressure", "method": {"name": "r²SCAN, from cells of slightly less and more volume with the shape and atoms relaxed, at 0 K", "program": "dft", "known_error": "In our tests of r²SCAN on three strongly magnetic metals, the net moment's fall with pressure was within 12% of the measured one in two of them, but three times too small in YFe₂, and in 29 crystals whose d ln m/d ln V was 1 or more, another meta-GGA found no magnetic order in half, and typically differed by a factor of two in the rest."}, "caution": "The crystal's structure or ground state is in some doubt; see the notes after the results.", "structure": {"cell": {"a": 6.822, "b": 11.795, "c": 5.736, "beta": 118.62}, "sites": [["Ag", "4i", 0.1238, 0, 0.289], ["Ni", "4g", 0, 0.3325, 0], ["Se", "4i", 0.4886, 0, 0.2274], ["Se", "8j", 0.0846, 0.1938, 0.7441]], "relaxed_in": "r²SCAN", "starting_structure": "a calculated one from the Alexandria database"}, "values": {"log_moment_slope_with_log_volume": 4.24, "hydrostatic_bulk_modulus_GPa": 70.0}, "ground_state": {"method": "r²SCAN", "program": "dft", "energy_above_hull_meV_per_atom": 57, "magnetic_order": "antiferromagnetic"}, "notes_on_the_results": {"notes": ["With 2% less and more volume (steps of 0.02 in ln V), and the shape and atoms relaxed, in the same magnetic order, the pressure changes by +1.48 and −1.32 GPa, which is a bulk modulus of 70.0 GPa. Each 1% of volume changes a by 0.44%, b by 0.40% and c by 0.20%, and the angles too.", "The integral of the spin density's size, which is 0.20 μB per atom, changes by −8.70% when squeezed and by +8.27% when stretched, so d ln m/d ln V is 4.24.", "The remaining notes are on the crystal's structure and ground state.", "Only some starts reach its moments, and DFT often gives such a metal moments that the real one lacks, so this one's may not be real.", "The ground state's bands, in r²SCAN, touch or overlap only slightly, and that functional can close a real gap."]}, "run_times": {"this_property": ["r²SCAN relaxation in a fixed cell, 7 runs (20 atoms, 240 k-points, spin-polarised): from 2.6 min to 11 min (both of those: 4 steps) on 16 vCPUs (Intel Xeon), summing to 32 min."]}}